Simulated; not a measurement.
{"formula": "CsSmSiS4", "space_group": "P2_12_12_1", "property": "relaxed structure and formation energy", "method": {"name": "r²SCAN+rVV10", "program": "our DFT code", "known_error": "On compounds with a large volume per atom in our tests, it missed measured formation enthalpies by 0.06 eV per atom and volumes by 1.7% on average. Its competing phases and elements may have used any of our builds. Put on one zero, their energies agreed within 0.13 meV per atom in nine of ten, but about one magnetic run in fifty ended in another state."}, "notes": ["A learned potential took the relaxation's first steps, and DFT finished it. No distortion of lower symmetry was looked for, except any that an order of spins or orbitals brings, so the crystal may be unstable against one.", "The hull is built from a list of measured and predicted phases of these elements, in the same method. Most of those were relaxed by a learned potential and then loosely by DFT, which in a few left the potential's cell as it was.", "A label such as S1 counts that element's sites, in the structure's order.", "Sm is calculated as trivalent, with its 4f electrons held in the core, so their moment and levels are left out. Its PAW file is pslibrary's, regenerated with an added f projector that was set by agreement with VASP.", "Holding 4f in the core leaves false steps in formation energy from one lanthanide to the next. The energy above the hull mostly cancels these steps. A frozen 4f shell overstates the lanthanides' contraction. In our r²SCAN tests against measured cells, insulators' volumes were typically 2% too large with Pr or Nd and 1 to 2% too small with Dy to Tm, against 0.5% too large with Y, La or Lu. Sm's empty 4f level may really lie below the conduction band, and narrow the gap.", "The gap in r²SCAN+rVV10 is usually too narrow, unless a real 4f level lies inside it."], "structure": {"cell": {"a": 6.378, "b": 6.708, "c": 17.629}, "sites": [["Cs", "4a", -0.0032, 0.0098, 0.0325], ["Sm", "4a", 0.2069, 0.5164, 0.728], ["Si", "4a", 0.2109, 0.0182, 0.3353], ["S", "4a", 0.0517, 0.5147, 0.0933], ["S", "4a", 0.0698, 0.7489, 0.8564], ["S", "4a", 0.1061, 0.246, 0.8482], ["S", "4a", 0.1181, 0.0651, 0.221]], "relaxed_in": "r²SCAN+rVV10", "before_relaxation": {"source": "a measured one from the Crystallography Open Database", "space_group": "P2_12_12_1", "cell": {"a": 6.403, "b": 6.727, "c": 17.775}, "sites": [["Cs", "4a", 0.0025, 0.0074, 0.0327], ["Sm", "4a", 0.2077, 0.5174, 0.7281], ["Si", "4a", 0.2102, 0.0149, 0.3348], ["S", "4a", 0.0517, 0.5128, 0.0937], ["S", "4a", 0.0732, 0.7498, 0.8549], ["S", "4a", 0.1045, 0.247, 0.848], ["S", "4a", 0.1184, 0.0623, 0.2217]]}}, "values": {"formation_energy_eV_per_atom": -1.699, "energy_above_hull_meV_per_atom": 0, "band_gap_eV": 3.16, "gap_is_direct": false, "least_direct_gap_eV": 3.18, "density_g_per_cm3": 3.87, "volume_Å3_per_atom": 26.94, "magnetic_order_without_4f_moments": "none", "dimensions_of_bonding": 3, "is_polar": false, "nearest_neighbours_Å": {"Si–S": 2.1, "Sm–S": 2.83, "Cs–S": 3.43}, "neighbours": {"Cs": "9 S at 3.43 to 4.18 Å and 1 Si at 3.95 Å [1 more S at 4.50 Å]", "Sm": "7 S at 2.83 to 3.02 Å [1 more S at 3.90 Å]", "Si": "4 S (1 at 2.10, 1 at 2.12 and 2 at 2.13 Å) [SiS₄ tetrahedron, angles 103 to 115°]", "S1": "1 Si at 2.10 Å, 1 Sm at 2.84 Å and 4 Cs (3 at 3.51 to 3.61 and 1 at 4.18 Å)", "S2 and S3": "1 Si at 2.13 Å, 2 Sm at 2.86 to 2.92 Å and 2 Cs at 3.59 to 3.78 Å", "S4": "1 Si at 2.12 Å, 2 Sm at 2.83 and 3.02 Å and 1 Cs at 3.43 Å"}, "shortest_distances_of_other_pairs_Å": {"Sm–Si": 3.36}, "lowest_mixture_of_other_formulas": [{"formula": "Cs2Si2S5", "space_group": "C2/c", "share_of_atoms": 0.643, "formation_energy_eV_per_atom": -1.208, "structure_is_by_analogy": true}, {"formula": "Sm2S3", "space_group": "Pnma", "share_of_atoms": 0.357, "formation_energy_eV_per_atom": -2.435, "structure_is_from": "the Materials Project"}], "energy_above_that_mixture_meV_per_atom": -53}, "measured": ["Measured at an unlisted temperature: a = 6.403 Å, b = 6.727 Å and c = 17.775 Å (Hartenbach and Schleid, Zeitschrift für anorganische und allgemeine Chemie 629, 394, 2003; COD 1535055). The relaxed volume is 1.5% smaller. In the measured cell, the relaxed fractional coordinates put every atom within 0.04 Å of its measured place.", "Measured on CsSmSiS4 (orthorhombic): density 3.814 g/cm³ (single crystal, X-ray density).", "Measured: volume 27.34 Å³/atom (diffraction)."], "notes_on_the_results": {"notes": ["Through its 7 S, Sm shares edges with 2 Sm and 3 Si, and corners with 2 Sm and 1 Si. Through its 4 S, Si shares edges with 3 Sm, and a corner with 1 Sm. That count leaves out Cs.", "The formation energy is relative to bcc Cs, rhombohedral Sm, diamond Si and orthorhombic S₈.", "Another structure of this formula, one built by analogy with a form of CsCeSiS₄, in space group Pnma, lies 6 meV per atom above the crystal.", "The relaxed crystal is itself among the listed phases, one from the Materials Project, and the Materials Project or the COD lists a sample in its space group.", "No moments survive from a start with parallel spins.", "The band gap is indirect, from a point near k = (0.37, 0, 0) to the zone-boundary point k = (0.5, 0, 0.5). At their nearest, the two edges' k-points lie 0.22 Å⁻¹ apart. The least direct gap lies at the zone-boundary point k = (0.5, 0, 0.5). Here k is in the reciprocal axes of the conventional cell."]}, "run_times": {"relaxation_and_ground_state": ["The learned potential PET-OMat, first guess at the structure, which DFT may not use (28 atoms): 9 s on 4 vCPUs (AMD EPYC).", "Our DFT code, r²SCAN+rVV10 single point, 2 runs (28 atoms): 22 s (12 k-points, spin-polarised) and 22 s (60 k-points) on 16 vCPUs (AMD EPYC).", "Our DFT code, r²SCAN+rVV10 relaxation (28 atoms, 12 k-points, 6 steps): 19 s on 16 vCPUs (AMD EPYC).", "Our DFT code, r²SCAN+rVV10 single point with band energies, 2 runs (28 atoms, 12 k-points): 16 s (bands at 13 k-points) and 30 s (bands at 33 k-points) on 16 vCPUs (AMD EPYC).", "Together these used 30 vCPU-minutes."]}}